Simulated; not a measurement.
{"formula": "GeV2O4F2", "space_group": "Pnma", "property": "altermagnetism and spin splitting", "method": {"name": "r²SCAN+U (U = 1 eV on V)", "program": "dft", "known_error": "Its classing of a given order agreed with a second analysis for all 137 antiferromagnets in our tests, so it is as sure as the calculated order and structure."}, "notes": ["The remaining notes are on the crystal's structure and ground state.", "In our tests on oxides, the gap in r²SCAN with a U missed measured ones by 0.5 eV on average, and was about as often too wide as too narrow.", "r²SCAN+U can choose the wrong magnetic order, or give one to a crystal that really has none."], "values": {"is_altermagnet": false, "largest_spin_moment_within_a_sphere_μB": 1.5, "best_other_order_less_best_altermagnet_meV_per_magnetic_atom": -4.0}, "structure": {"cell": {"a": 9.4, "b": 8.972, "c": 4.9}, "sites": [["Ge", "4c", 0.058, 0.25, 0.102], ["V", "8d", 0.1302, 0.5849, 0.4106], ["O", "4c", 0.2418, 0.25, 0.0528], ["O", "4c", 0.4662, 0.25, 0.7136], ["O", "8d", 0.0048, 0.0909, 0.2871], ["F", "8d", 0.2523, 0.5633, 0.0891]], "relaxed_in": "r²SCAN+U (U = 1 eV on V)", "starting_structure": "a measured one from the Crystallography Open Database"}, "ground_state": {"method": "r²SCAN+U", "program": "dft", "energy_above_hull_meV_per_atom": 0, "magnetic_order": "antiferromagnetic"}, "notes_on_the_results": {"notes": ["In the calculated order, spins are opposed in all of the V–V pairs at 2.96 Å and in all at 3.01 Å. The real crystal's pattern can be another.", "It isn't an altermagnet, since an inversion takes one spin's atoms to the other's, which makes the two spins' bands the same at every k-point. Of the orders that were searched, the best altermagnet lies 4 meV per V higher. That compares the best order of each sort on the structure and k-points of the search's rougher runs, and so leaves out what each gains by relaxing."]}}